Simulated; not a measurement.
{"formula": "Ca2BiGaO6", "space_group": "P2_1/c", "property": "point defect", "of": {"defect": "F on O's site", "site": ["O", "4e", 0.2585, 0.6955, 0.0529]}, "method": {"name": "HSE06 supercell at one k-point, with the atoms held where r²SCAN left them after a search in PBEsol, and corrected for its size", "program": "VASP 6.6.1, with our DFT code for the band gap and the permittivities, and pydefect 0.10.1 for the correction"}, "notes": ["Charges from +1 to −1 were calculated, in a supercell of 80 atoms whose images lie 11.0 Å apart. There, at one mean-value k-point, away from Γ, VASP relaxed twelve defect structures with PBEsol, and then, with r²SCAN, the best at each charge that the defect held. A relaxation stops, often at its first step in the second functional, once it is predicted to gain under 4 meV more in the first or 8 meV in the second, and that gain is counted. One that runs out of steps may have up to 50 meV left. The size correction (after Kumagai and Oba) uses a static permittivity of 17 to 24 by axis. Of three sites it is on the one that is lowest at a charge of +1, by 0.00 and 0.03 eV in PBEsol. Its other charges were started only there, and on another site its levels may differ.", "Only the nearest neighbours are listed, so longer bonds may be left out.", "In such a compound of Bi, HSE06's gap may be too wide as well as too narrow, and the levels' depths err with it.", "The remaining notes are on the crystal's structure and ground state.", "The gap in r²SCAN is typically 20 to 30% too narrow, by our tests."], "caution": "Some of these results are doubtful; see the notes after them.", "values": {"host_band_gap_eV": 2.75, "stable_charges": [1, 0], "further_charges_may_be_stable": true, "transition_levels": [{"charges": "+1/0", "above_valence_band_eV": null, "below_conduction_band_eV": null}]}, "structure": {"cell": {"a": 5.487, "b": 5.65, "c": 9.539, "beta": 124.71}, "sites": [["Ca", "4e", 0.2663, 0.0554, 0.7512], ["Bi", "2a", 0, 0, 0], ["Ga", "2d", 0.5, 0, 0.5], ["O", "4e", 0.1553, 0.0369, 0.2575], ["O", "4e", 0.2585, 0.6955, 0.0529], ["O", "4e", 0.3626, 0.2083, 0.0536]], "relaxed_in": "r²SCAN", "starting_structure": "a calculated one from the Alexandria database"}, "ground_state": {"method": "r²SCAN", "program": "our DFT code", "energy_above_hull_meV_per_atom": 8, "magnetic_order": "none"}, "notes_on_the_results": {"notes": ["VASP then ran HSE06 on three of the defect's structures and on the perfect cell, with the atoms held. Those are the states that were stable in r²SCAN or might become so, and the hybrid hasn't tested any other charge. The valence-band top is the perfect cell's highest level, moved by r²SCAN's step from its k-point to the true top, and the gap of 2.7 eV is HSE06's by our DFT code. These values leave out spin–orbit coupling, which widens the ground state's gap by 0.02 eV.", "A carrier that is widely spread in r²SCAN isn't shown to be localised in the hybrid. In so small a cell its exchange with itself and the size correction then make its level too deep, so that isn't settled.", "A charge of −1 isn't counted, since its last carriers may belong to the host, and stay near the defect only in so small a cell. But it may be a real state of the defect.", "As the Fermi level rises through the gap, the defect's charge seems to go from +1 to 0, then −1. (+1/0) isn't settled, and came out 2.67 eV above the valence-band top and 0.07 eV below the conduction-band bottom. (0/−1) isn't settled, and came out 2.68 eV above the valence-band top and 0.06 eV below the conduction-band bottom.", "Counting from the valence-band top, the study from r²SCAN's energies, in the same gap, has (+1/0) not settled.", "At a charge of +1, it has 1 Ga at 2.11 Å, 1 Bi at 2.28 Å and 3 Ca at 2.40 to 2.85 Å, where O had 1 Ga at 2.00 Å, 1 Bi at 2.10 Å and 3 Ca at 2.34 to 2.80 Å. At a charge of 0, with one unpaired electron and 78% of the atoms' spin on one Bi and five O, it has 1 Ga at 2.04 Å, 3 Ca at 2.35 to 2.85 Å and 1 Bi at 2.38 Å, where O had 1 Ga at 2.00 Å, 1 Bi at 2.10 Å and 3 Ca at 2.34 to 2.80 Å. At a charge of −1, it has 1 Ga at 1.97 Å, 3 Ca at 2.32 to 2.89 Å and 1 Bi at 2.44 Å, where O had 1 Ga at 2.00 Å, 1 Bi at 2.10 Å and 3 Ca at 2.34 to 2.80 Å.", "At a charge of 0 the structure wasn't relaxed in the hybrid, and may spread the electron too far in so polar a crystal, so its level may be deeper."], "on_the_method": {"known_error": "Twenty donors' levels were 0.13 eV from measured ones on average, but the eight deeper than 0.1 eV were 0.3 off and the worst 1.2."}}, "run_times": {"this_property": ["Our DFT code, r²SCAN single point (20 atoms, 36 k-points): 17 s on 4 vCPUs (Intel Xeon).", "Our DFT code, HSE06 single point with band energies (20 atoms, 40 k-points, bands at 3 k-points): 2.1 min on 16 vCPUs (Intel Xeon).", "Our DFT code, r²SCAN single point with band energies (20 atoms, 72 k-points, bands at 4 k-points): 31 s on 4 vCPUs (Intel Xeon).", "Our DFT code, r²SCAN DFPT Γ-point phonons, permittivity and Born charges with their ground state (20 atoms, 75 k-points, further k-points of its own for the field's response): 2.8 min on 16 vCPUs (Intel Xeon).", "pydefect, finite-size charge corrections, 17 runs: 1 to 3 s each on 4 vCPUs (AMD EPYC), summing to 30 s.", "Its runs, timed or not, include those on the perfect crystal, and the semilocal search for the defect's structures."]}}